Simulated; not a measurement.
{"formula": "Ti4V3Co5", "space_group": "Amm2", "property": "altermagnetism and spin splitting", "method": {"name": "r²SCAN", "program": "dft", "known_error": "Its classing of a given order agreed with a second analysis for all 137 antiferromagnets in our tests, so it is as sure as the calculated order and structure."}, "notes": ["The remaining notes are on the crystal's structure and ground state.", "r²SCAN puts the magnetic metals Cr, Fe and Co too low in energy beside many of their compounds, so one that has been made can seem unstable, most of all where that element is among its competing phases."], "caution": "The crystal's structure or ground state is in some doubt; see the notes after the results.", "structure": {"cell": {"a": 7.585, "b": 4.892, "c": 8.339}, "sites": [["Ti", "4c", 0.1942, 0, 0], ["Ti", "4c", 0.3238, 0, 0.3347], ["V", "2a", 0, 0, 0.4657], ["V", "4c", 0.2567, 0, 0.6671], ["Co", "2b", 0.5, 0, 0.8375], ["Co", "4d", 0, 0.2473, 0.2346], ["Co", "4e", 0.5, 0.2404, 0.0796]], "relaxed_in": "r²SCAN", "starting_structure": "a guess, made by putting other elements into another crystal's structure, and relaxing or resizing it with learned potentials"}, "values": {"is_altermagnet": false, "largest_spin_moment_within_a_sphere_μB": 0.36}, "ground_state": {"method": "r²SCAN", "program": "dft", "energy_above_hull_meV_per_atom": 103, "magnetic_order": "antiferromagnetic", "kind_of_order_is_decided_in_this_method": false}, "notes_on_the_results": {"notes": ["In the calculated order, spins are opposed in all of the Co1–Co3 pairs at 2.34 Å and in none of the Co3–Co3 pairs at 2.35 Å. An element's sites are numbered as they come in the structure. The real crystal's pattern can be another.", "It isn't an altermagnet, since a translation takes one spin's atoms to the other's, which makes the two spins' bands the same at every k-point. None of the orders that were searched is one.", "The remaining notes are on the crystal's structure and ground state.", "The magnetic order is undecided, since the lowest states are too close to rank with confidence. DFT often gives a metal weak moments that the real one lacks, so this one's may not be real."]}}